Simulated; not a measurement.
{"material": "amorphous SiO₂/largely crystalline HfO₂ with an oxide layer of Pm, at 10.9×10¹⁴ cations/cm²", "family": "thinner and thicker dipole layers between amorphous silica and largely crystalline hafnia", "design": {"dopant": "Pm", "codopant": null, "share": 50, "cations": 12}, "added_cations_1e14_per_cm2": {"Pm": 10.88}, "method": "Learned potentials made this structure. NEP89 quenched the two films, and PET-MAD relaxed them, and then, with every mass set to 25 u, melted the middle of the stack at 5000 K, held it at 3200 K for 4.5 ps, cooled it to 1400 K in 9 ps and then to 100 K, and relaxed it. r²SCAN in our DFT code at 500 eV (PAW, Γ point, dipole correction) then relaxed it for up to 12 steps, towards 0.12 eV/Å. Atoms tagged 0 stayed where the potentials put them, and those tagged 2 moved as one body. The undoped stacks' and crystalline oxides' values were calculated beforehand in our DFT code, with the same PAW files. A threshold shift is the vacuum step of a blank, which is the same stack with a layer of HfO₂, less this stack's. The learned potential is poor for open 4f shells, so it melted La in place of Pm, and only the DFT relaxation tells the two apart. There Pm is trivalent, with its 4f electrons held in the core, so their levels are left out of the gap. The blank's layer has as many cations as this one. What HSE06 adds to the blank is taken from a blank with eight. No cell was tested for whether bonds still join the silica to the hafnia.", "check_against_measurements": "At this dose the method failed its check. With La, Al and Y, mean shifts from the blank were 0.37 V off, where predicting no shift gives 0.29, though the three came out in the measured order. From the stack with no layer, which wasn't the check's zero, they were 0.20 V off. The measured values were interpolated or scaled from other doses, and the other elements and quantities are unchecked at this one. No measured shift was compared for Pm.", "limits": "There is no silicon channel, gate metal or fixed charge, and the layer was put at the interface by hand. The potentials have no explicit long-range electrostatics. PET-MAD's energies favour large dipoles more than r²SCAN's do, so it probably exaggerates differences between layers. The slab's free faces can set its gap. The melt's height is fixed by an assumed volume for each oxide, which the added thickness mostly repeats.", "note": "This is one small glass. Its step scatters from glass to glass by 0.6 to 1.2 V, depending on the layer, so only the mean of many is a prediction. A state's shares are as our DFT code divides it among the atoms, and another division would give other shares.", "caution": "Some of these results are doubtful; see the notes after them.", "zero_of_the_shifts": "The blank only adds HfO₂ to HfO₂, which should shift nothing, yet its vacuum step lies 0.41 ± 0.05 V from that of the stack with no layer, for an unknown cause. So the zero of these shifts is unsure by about that much, and those from the blank were mostly more negative than the measured ones.", "threshold_shift_of_all_cells_V": {"mean": -0.833, "standard_error": 0.078, "cells": 128, "mean_from_the_stack_with_no_layer": -0.423}, "r2SCAN": {"vacuum_step_hafnia_less_silica_eV": -1.017, "slab_gap_eV": 3.855, "highest_filled_state_shares": {"O": 0.95, "Si": 0.01, "Hf": 0.01, "Pm": 0.04}, "lowest_empty_state_shares": {"O": 0.39, "Si": 0.0, "Hf": 0.6, "Pm": 0.0}, "threshold_shift_V": -0.812, "largest_force_left_eV_per_angstrom": 0.032, "dopants": {"Pm": {"effective_coordination_number": 5.65, "oxygen_bond_angstrom": 2.383, "share_of_its_oxygens_on_Si": 0.51, "share_of_its_oxygens_on_Hf": 0.47}}, "Si_O_Si_bridges": 39, "oxygens_on_one_Si": 18, "O_O_bonds": 0}, "structure_from_the_learned_potentials": {"cell_angstrom": [10.5, 10.5, 31.0], "elements": "O Si O O O O Si O O O Si O O O Si O O Si O Si O Si O O O Si O Si Si O Si Si O O O O Si O O O O O Si O O O O O Si Si Si Si O O O O O O O O Si O O Si Si Si O O Si O Si O O Hf O Hf Hf Hf Hf O Hf O Hf Hf O O Hf O Hf O Hf O Hf O O Hf O O O Hf O Hf O O O O O O O O O O Hf O O O O O O O O O O O Hf Hf Hf O Hf O O Hf O O O O Hf O Hf O Hf O O O O Pm O O O Pm Pm Pm O Pm Pm Pm Pm Pm O Pm O O O O O O O O O O O O Pm Pm", "tags": "010100001001101001000101011101000010001111011110110101011011111010010011112211221221121212112222111112212221122121222111122212211112121112222121111111111111111111111111111111", "positions_angstrom": [[2.121, 7.28, 5.325], [7.112, 7.624, 9.667], [10.264, 1.556, 8.06], [5.979, 3.182, 13.019], [2.691, 8.242, 7.814], [8.355, 8.876, 6.88], [4.831, 10.38, 6.209], [0.05, 10.174, 6.099], [8.529, 4.438, 14.241], [6.27, 8.581, 8.448], [0.687, 0.964, 6.836], [1.86, 4.593, 14.982], [1.203, 2.475, 10.16], [10.127, 7.461, 5.696], [2.589, 7.52, 11.062], [0.096, 8.623, 8.112], [5.405, 4.219, 6.475], [4.897, 5.864, 10.191], [1.073, 3.748, 7.665], [0.381, 2.865, 8.819], [3.674, 9.359, 5.63], [8.462, 4.714, 10.03], [3.021, 3.514, 5.802], [10.35, 6.076, 13.591], [0.8, 4.905, 5.341], [8.185, 0.143, 14.462], [9.811, 6.923, 17.824], [8.209, 3.05, 15.104], [0.868, 6.426, 5.909], [8.131, 9.965, 12.982], [1.425, 3.586, 6.09], [3.498, 0.993, 8.431], [4.831, 1.484, 5.735], [4.603, 10.494, 7.801], [3.528, 3.561, 13.27], [6.742, 6.724, 6.718], [9.913, 8.779, 6.65], [4.023, 2.496, 8.034], [3.453, 0.707, 10.034], [0.933, 3.17, 12.77], [6.683, 10.403, 15.091], [7.986, 6.202, 9.376], [6.857, 8.356, 6.962], [3.429, 6.508, 10.153], [3.77, 0.08, 15.922], [7.296, 3.626, 10.126], [5.914, 7.063, 10.696], [1.055, 6.288, 7.528], [2.048, 3.366, 13.96], [8.834, 5.603, 13.093], [1.317, 7.613, 8.418], [1.041, 7.205, 13.56], [0.813, 2.128, 5.687], [3.403, 8.884, 11.388], [2.126, 0.716, 7.579], [2.207, 2.034, 14.884], [1.141, 0.61, 12.179], [6.137, 9.443, 5.966], [8.937, 5.033, 11.594], [1.29, 7.734, 10.065], [4.084, 10.432, 11.358], [9.732, 3.983, 9.294], [5.042, 5.745, 13.564], [5.452, 5.758, 7.088], [4.892, 4.37, 12.774], [3.242, 7.932, 6.297], [4.287, 6.706, 6.482], [8.047, 8.626, 10.451], [4.372, 2.923, 6.49], [5.309, 5.519, 8.695], [0.578, 2.025, 11.638], [1.624, 7.401, 15.049], [4.293, 9.571, 21.948], [6.114, 3.015, 17.866], [2.522, 3.394, 23.654], [4.273, 4.808, 24.14], [4.236, 5.882, 19.347], [7.698, 0.337, 19.757], [4.272, 10.055, 24.153], [6.027, 5.92, 23.859], [5.879, 3.406, 21.52], [9.521, 3.39, 23.658], [0.772, 4.805, 24.14], [2.385, 8.563, 21.506], [2.544, 1.828, 19.898], [2.522, 0.668, 23.857], [9.655, 3.447, 21.558], [4.271, 8.681, 25.625], [0.783, 0.742, 20.277], [7.768, 3.433, 25.612], [6.154, 8.469, 21.502], [6.381, 1.64, 20.654], [9.523, 2.139, 25.242], [2.522, 8.642, 23.67], [4.269, 3.436, 25.61], [0.773, 10.054, 24.153], [0.363, 1.253, 18.295], [9.652, 9.815, 19.896], [0.819, 2.16, 21.69], [9.407, 2.924, 18.314], [3.032, 7.048, 20.478], [7.774, 4.806, 24.143], [0.772, 6.24, 25.67], [9.426, 10.164, 15.371], [4.273, 0.997, 25.67], [6.019, 3.396, 23.656], [6.02, 8.643, 23.67], [0.823, 4.64, 21.952], [7.732, 4.232, 21.96], [0.773, 0.996, 25.672], [0.775, 3.434, 25.61], [0.585, 7.512, 21.198], [2.523, 7.387, 25.249], [4.455, 3.6, 16.79], [7.778, 6.24, 25.673], [9.522, 0.663, 23.862], [6.024, 0.668, 23.859], [2.803, 4.351, 19.751], [0.633, 4.028, 17.812], [5.879, 9.698, 19.899], [0.755, 9.937, 22.033], [9.524, 5.918, 23.855], [9.52, 8.639, 23.668], [4.272, 6.241, 25.669], [4.34, 0.672, 20.3], [7.771, 10.053, 24.155], [6.023, 2.144, 25.24], [6.761, 2.916, 15.817], [2.58, 3.319, 21.483], [8.038, 7.466, 21.078], [5.643, 6.843, 20.56], [2.523, 2.144, 25.239], [9.542, 4.442, 19.825], [2.521, 5.92, 23.854], [7.73, 9.407, 18.104], [4.264, 4.584, 22.028], [9.523, 8.653, 21.582], [7.773, 0.994, 25.675], [9.524, 7.386, 25.249], [0.773, 8.681, 25.625], [6.024, 7.389, 25.251], [9.225, 1.862, 20.293], [7.768, 8.68, 25.626], [5.669, 4.212, 19.566], [5.495, 6.595, 17.86], [0.985, 5.895, 19.513], [7.809, 4.217, 17.909], [4.831, 4.601, 11.162], [4.826, 1.402, 18.434], [4.844, 1.752, 14.762], [2.003, 10.238, 14.264], [5.513, 9.326, 16.981], [2.17, 6.778, 12.437], [9.834, 9.621, 11.347], [10.459, 5.386, 16.074], [2.496, 2.591, 17.656], [7.571, 6.162, 19.12], [3.958, 6.047, 15.828], [2.804, 6.199, 17.855], [7.192, 1.876, 11.53], [7.758, 9.898, 21.927], [9.514, 1.656, 11.336], [8.283, 1.774, 14.066], [3.765, 0.452, 12.881], [2.464, 9.893, 20.01], [7.887, 6.855, 13.292], [0.511, 8.632, 13.04], [7.699, 1.625, 18.185], [4.209, 2.053, 21.756], [9.426, 3.036, 16.162], [5.687, 10.409, 11.316], [5.107, 7.998, 15.201], [6.159, 8.23, 13.16], [9.81, 9.27, 17.484]]}, "structure_after_r2SCAN": {"cell_angstrom": [10.5, 10.5, 31.0], "elements": "O Si O O O O Si O O O Si O O O Si O O Si O Si O Si O O O Si O Si Si O Si Si O O O O Si O O O O O Si O O O O O Si Si Si Si O O O O O O O O Si O O Si Si Si O O Si O Si O O Hf O Hf Hf Hf Hf O Hf O Hf Hf O O Hf O Hf O Hf O Hf O O Hf O O O Hf O Hf O O O O O O O O O O Hf O O O O O O O O O O O Hf Hf Hf O Hf O O Hf O O O O Hf O Hf O Hf O O O O Pm O O O Pm Pm Pm O Pm Pm Pm Pm Pm O Pm O O O O O O O O O O O O Pm Pm", "tags": "010100001001101001000101011101000010001111011110110101011011111010010011112211221221121212112222111112212221122121222111122212211112121112222121111111111111111111111111111111", "positions_angstrom": [[2.121, 7.28, 5.325], [7.135, 7.586, 9.608], [10.264, 1.556, 8.06], [5.79, 2.86, 12.705], [2.691, 8.242, 7.814], [8.355, 8.876, 6.88], [4.831, 10.38, 6.209], [0.05, 10.174, 6.099], [8.3, 4.633, 13.916], [6.27, 8.581, 8.448], [0.687, 0.964, 6.836], [1.794, 4.624, 14.794], [1.244, 2.542, 10.137], [10.127, 7.461, 5.696], [2.609, 7.549, 11.015], [0.096, 8.623, 8.112], [5.405, 4.219, 6.475], [4.889, 5.88, 10.174], [1.073, 3.748, 7.665], [0.381, 2.865, 8.819], [3.674, 9.359, 5.63], [8.409, 4.702, 9.885], [3.021, 3.514, 5.802], [10.295, 6.142, 13.337], [0.8, 4.905, 5.341], [8.184, 0.294, 14.109], [9.687, 7.11, 17.348], [8.08, 3.206, 14.698], [0.868, 6.426, 5.909], [8.164, 10.12, 12.62], [1.425, 3.586, 6.09], [3.498, 0.993, 8.431], [4.831, 1.484, 5.735], [4.603, 10.494, 7.801], [3.379, 3.39, 13.045], [6.742, 6.724, 6.718], [9.913, 8.779, 6.65], [4.023, 2.496, 8.034], [3.401, 0.726, 10.016], [0.75, 3.147, 12.715], [6.666, 10.465, 14.662], [7.935, 6.175, 9.199], [6.857, 8.356, 6.962], [3.446, 6.571, 10.079], [3.706, -0.07, 15.573], [7.267, 3.599, 10.03], [5.948, 7.053, 10.679], [1.055, 6.288, 7.528], [1.941, 3.348, 13.826], [8.74, 5.789, 12.84], [1.317, 7.613, 8.418], [0.987, 7.264, 13.357], [0.813, 2.128, 5.687], [3.434, 8.901, 11.322], [2.126, 0.716, 7.579], [2.138, 2.045, 14.809], [1.117, 0.622, 12.065], [6.137, 9.443, 5.966], [8.893, 5.171, 11.38], [1.284, 7.761, 10.055], [4.052, 10.456, 11.309], [9.701, 3.967, 9.21], [5.026, 5.394, 13.534], [5.452, 5.758, 7.088], [4.792, 4.143, 12.609], [3.242, 7.932, 6.297], [4.287, 6.706, 6.482], [8.106, 8.58, 10.351], [4.372, 2.923, 6.49], [5.309, 5.519, 8.695], [0.526, 2.019, 11.541], [1.474, 7.468, 14.871], [4.14, 9.86, 21.312], [5.982, 3.288, 17.343], [2.37, 3.676, 23.014], [4.121, 5.09, 23.5], [4.08, 6.152, 18.792], [7.542, 0.58, 19.107], [4.12, 10.338, 23.513], [5.875, 6.202, 23.219], [5.737, 3.676, 20.9], [9.369, 3.673, 23.018], [0.62, 5.088, 23.5], [2.229, 8.843, 20.865], [2.408, 2.091, 19.305], [2.37, 0.95, 23.217], [9.502, 3.742, 20.937], [4.119, 8.964, 24.985], [0.651, 1.025, 19.652], [7.617, 3.715, 24.972], [5.996, 8.773, 20.856], [6.22, 1.954, 19.94], [9.371, 2.422, 24.602], [2.37, 8.924, 23.03], [4.117, 3.718, 24.97], [0.622, 10.336, 23.513], [0.242, 1.545, 17.722], [9.51, 10.113, 19.268], [0.67, 2.45, 21.064], [9.27, 3.169, 17.786], [2.871, 7.261, 19.964], [7.622, 5.088, 23.503], [0.62, 6.522, 25.03], [9.449, 10.323, 14.985], [4.121, 1.279, 25.03], [5.868, 3.678, 23.016], [5.868, 8.926, 23.03], [0.694, 4.935, 21.308], [7.575, 4.522, 21.351], [0.621, 1.278, 25.031], [0.623, 3.717, 24.97], [0.42, 7.832, 20.473], [2.371, 7.669, 24.609], [4.346, 3.957, 16.323], [7.626, 6.522, 25.033], [9.37, 0.945, 23.222], [5.873, 0.951, 23.219], [2.689, 4.584, 19.156], [0.497, 4.302, 17.398], [5.698, 9.98, 19.24], [0.6, 10.217, 21.409], [9.372, 6.2, 23.215], [9.369, 8.922, 23.028], [4.121, 6.523, 25.029], [4.183, 0.958, 19.637], [7.619, 10.336, 23.515], [5.871, 2.426, 24.6], [6.621, 2.978, 15.356], [2.441, 3.565, 20.876], [7.892, 7.762, 20.422], [5.513, 7.144, 19.939], [2.372, 2.427, 24.599], [9.347, 4.787, 19.268], [2.369, 6.202, 23.214], [7.581, 9.56, 17.543], [4.125, 4.859, 21.394], [9.369, 8.932, 20.942], [7.621, 1.277, 25.035], [9.372, 7.668, 24.609], [0.621, 8.964, 24.985], [5.872, 7.671, 24.611], [9.062, 2.142, 19.717], [7.616, 8.962, 24.986], [5.592, 4.562, 18.998], [5.354, 6.912, 17.278], [0.873, 6.115, 18.998], [7.691, 4.485, 17.317], [4.741, 4.57, 11.047], [4.629, 1.728, 17.787], [4.708, 1.716, 14.562], [1.932, 10.276, 14.117], [5.456, 9.225, 16.454], [2.215, 6.775, 12.379], [9.877, 9.676, 11.154], [10.338, 5.562, 15.703], [2.368, 3.021, 17.172], [7.416, 6.368, 18.585], [3.862, 6.2, 15.352], [2.642, 6.437, 17.373], [7.198, 1.788, 11.331], [7.599, 10.189, 21.284], [9.518, 1.594, 11.072], [8.256, 1.914, 13.68], [3.712, 0.468, 12.804], [2.313, 10.15, 19.369], [7.903, 7.101, 13.058], [0.541, 8.682, 12.772], [7.589, 1.858, 17.587], [4.084, 2.317, 21.135], [9.35, 3.238, 15.692], [5.66, 10.42, 11.22], [5.055, 8.049, 14.603], [6.267, 8.539, 12.798], [9.665, 9.385, 17.041]]}, "notes_on_the_results": {"known_limit": "Where our DFT code holds a lanthanide's 4f shell in the core, it uses pslibrary's PAW files with an added f projector. That projector was set by agreement with VASP, so a repeat in VASP isn't wholly independent. "}, "run_times": ["melt and quench of 2 cells with the learned potential PET-MAD, 64 runs (174 atoms): 4,081 to 6,000 s each on 4 vCPUs (AMD EPYC).", "r²SCAN relaxation in our DFT code, 128 runs (174 atoms): 169 to 997 s each on 16 vCPUs (AMD EPYC, Intel Xeon).", "HSE06 single point in our DFT code, 4 runs (174 atoms): 548 to 1,548 s each on 16 vCPUs (AMD EPYC, Intel Xeon)."]}